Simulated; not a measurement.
{"fragment": "CHCHNH2", "formula": "C2H4N", "face": "CoSi₂(110)", "about": "Part of a network of reactions for the thermal atomic layer deposition of CoSi2 on itself. The slab was cut from the crystal at rev-vdW-DF2's lattice (a = 5.349 Å), and is 7.6 Å thick, with its lowest 60% of atoms held and Co and Si outermost. In rev-vdW-DF2 its surface energy is 16% above that of the lowest face that was tried, (111), at chemical potentials midway between those of the film's equilibria with its two neighbouring solids. In rev-vdW-DF2's tests of this slab with Cl, CO and an adatom, a finer k-mesh than the energies' moved an energy of adsorption by up to 0.03 eV (1.8%), a wider cell (where the site was the same) by 0.02 eV (1.3%), and more held layers by 0.03 eV (1.8%), where the percentages are of those energies' mean size.", "method": "Plane-wave PAW DFT. rev-vdW-DF2 made the structures and vibrations, from starts that learned potentials proposed, and r²SCAN+rVV10, optB88-vdW and RPBE are single points on those structures. optB88-vdW is close kin to rev-vdW-DF2, so their agreement shows little, and RPBE has no dispersion, so it binds large fragments too weakly. A star marks what is adsorbed. Each fragment is alone in its cell on a clean face, where a film that grows is crowded and rough. Energies are electronic, with no zero-point energy unless they say so. The slab is Co30Si60, with its lowest 54 atoms held, in a cell of 1.21 nm² by 25 Å, with a dipole correction. Its k-mesh is 2×2 shifted for structures and 3×3 shifted for energies, which are extrapolated from a Gaussian smearing of 0.2 eV. Each energy had a search for lower electronic states. rev-vdW-DF2's also tested for a magnet, and the other methods have spin only where it found one. Free molecules and solids were relaxed in rev-vdW-DF2 too, in cells and meshes of their own, and each method has one cutoff for them and the slab. Atoms count as bonded within 1.22 times the sum of their covalent radii plus 0.1 Å, and hollows of different stacking aren't told apart. Wavenumbers are with the slab held still, so by the reduced mass the stretch of a bond to one of its atoms is too low, by up to about half where that atom is much the lighter.", "search": "The learned potential PET-MAD relaxed 112 starts, which were made by docking it at random sites. It then tried 64 changes to the lowest. Another learned potential relaxed 144 more starts. DFT relaxed 5 of the proposed structures.", "known_errors": ["Against 9 binding energies of H, O and small molecules on Ru, Rh and Ir, derived from measurements, the mean absolute error was 0.33 eV (29% of the mean size) in rev-vdW-DF2, 0.49 (43%) in r²SCAN+rVV10, 0.33 (29%) in optB88-vdW and 0.29 (25%) in RPBE. In rev-vdW-DF2, all of them were too strong. RPBE's error is mostly that of NH₃ and two alkanes, which it binds too weakly or not at all. In rev-vdW-DF2, 7 differences between them of over 0.2 eV (0.61 on average) were 25% off, and 100% had the right sign. So rev-vdW-DF2 missed our pass mark (0.2 eV and 25%, with differences under 50% off and 85% right in sign). Trends between faces are barely tested. No measured case had a halogen, a precursor or a large ligand, or was on Mo or a compound.", "A random 75 early fragments were searched again, about three times as hard and from another seed. In rev-vdW-DF2 that found a state over 0.1 eV lower (3% of a mean formation energy) in 6 of them, by at most 0.8 eV. The larger ones among them had had about 50 to 65 starts on PET-MAD, where later ones have 112."], "formation_energy_eV": {"reaction": "2 CH4(g) + NH3(g) → CHCHNH2* + 3.5 H2(g)", "rev-vdW-DF2": 1.59, "r²SCAN+rVV10": 1.62, "optB88-vdW": 1.63, "RPBE": 2.72, "range": "1.13 eV, 60% of their mean size (0.04 eV without RPBE)", "signs": "agree"}, "in_rev-vdW-DF2": {"bonded": "C to 1 Co and 1 Si; C to 1 Co; N to 1 Si", "bonds_to_the_slab_Å": {"C1–Si(s)": [1.87], "C1–Co(s)": [2.05], "C3–Co(s)": [2.02], "N5–Si(s)": [1.97]}, "own_bonds_Å": {"C1–H2": 1.09, "C1–C3": 1.42, "C3–H4": 1.09, "C3–N5": 1.5, "N5–H6": 1.03, "N5–H7": 1.03}, "bader_charge_e": -1.02, "bader_charges_e": {"C1": -0.81, "H2": 0.05, "C3": 0.12, "H4": 0.05, "N5": -1.2, "H6": 0.39, "H7": 0.38}, "work_function_eV": {"clean": 5.09, "with_it": 4.26}, "d_band_centre_of_the_bonded_atoms_when_clean_eV": -1.17, "largest_move_of_a_slab_atom_Å": 0.3, "wavenumbers_cm-1": "164 196 317 369 446 505 616 719 777 854 878 1070 1115 1133 1246 1348 1536 3035 3050 3219 3306", "poses_and_their_eV_above_it_on_the_structures_mesh": [["C to 1 Co and 1 Si; C to 1 Co; N to 1 Si", 0.0], ["C to 1 Co and 1 Si", 0.12], ["C to 2 Si", 0.33], ["C to 1 Si; N to 1 Co", 0.37]], "structure_Å": "C1 0.00 0.00 1.51; H2 0.62 0.75 2.01; C3 -1.35 -0.13 1.95; H4 -1.70 0.45 2.81; N5 -2.08 -1.42 1.78; H6 -3.09 -1.25 1.92; H7 -1.78 -2.17 2.44; Co(s) -1.33 0.63 0.08; Si(s) 0.60 -1.00 0.05; Si(s) -1.74 -1.82 -0.11"}, "run_times": ["a search for a fragment's poses with the learned potential PET-MAD (97 atoms): 895 s on 16 vCPUs (Intel Xeon).", "relaxations with a learned potential, and not DFT (97 atoms): 23 s on one shared H100.", "rev-vdW-DF2 relaxation of a slab, 6 runs (90 to 97 atoms): 25 to 376 s each on 16 vCPUs (AMD EPYC, Intel Xeon).", "rev-vdW-DF2 single point on a slab, with a search for lower electronic states, 3 runs (90 to 97 atoms): 59 to 470 s each on 16 vCPUs (AMD EPYC, Intel Xeon).", "r²SCAN+rVV10 single point on a slab, with a search for lower electronic states, 2 runs (90 to 97 atoms): 132 to 224 s each on 16 vCPUs (AMD EPYC).", "optB88-vdW single point on a slab, with a search for lower electronic states, 2 runs (90 to 97 atoms): 70 to 154 s each on 16 vCPUs (AMD EPYC, Intel Xeon).", "RPBE single point on a slab, with a search for lower electronic states, 2 runs (90 to 97 atoms): 38 to 55 s each on 16 vCPUs (AMD EPYC).", "rev-vdW-DF2 force constants of an adsorbate by finite differences in the DFT code, 2 runs (97 atoms): 247 to 507 s each on 16 vCPUs (AMD EPYC, Intel Xeon)."]}